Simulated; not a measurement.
{"formula": "Sr2Pd5Sn3", "space_group": "Ibam", "property": "Bader charges", "method": {"name": "r²SCAN, with Bader's analysis of the density", "program": "our DFT code", "known_error": "In our tests on over 100 crystals, our DFT code's and VASP's mean charges of an element differed by 0.01 e in the median, and by about 0.3 e at most, in perchlorates, where our DFT code's match a calculation with all the electrons."}, "notes": ["Sites are numbered by element in the order of the structure's list, and are given only where an element's atoms differ by 0.05 e or more.", "A Bader charge is not an oxidation state: in a salt it's usually smaller, and in an alloy it also counts how the atoms share the space.", "Our own script averages the atoms' charges, and gives any maximum of the density on a bond between two like atoms of a non-metal or metalloid to those atoms.", "Electrons between the atoms, as in an electride, count as an atom's unless the density has a maximum there.", "The values leave out spin–orbit coupling."], "values": {"mean_charges_e": {"Sr": 1.44, "Pd": -0.73, "Sn": 0.26}, "charges_of_unlike_sites_e": {"Pd1": -0.8, "Pd2": -0.62, "Pd3": -0.81, "Sn1": 0.35, "Sn2": 0.21}, "mean_basin_volumes_Å3": {"Sr": 19.2, "Pd": 23.5, "Sn": 22.6}}, "structure": {"cell": {"a": 11.005, "b": 12.672, "c": 6.411}, "sites": [["Sr", "8j", 0.2322, 0.1305, 0], ["Pd", "4a", 0, 0, 0.25], ["Pd", "8g", 0, 0.2821, 0.25], ["Pd", "8j", 0.1632, 0.3958, 0], ["Sn", "4b", 0.5, 0, 0.25], ["Sn", "8j", 0.1016, 0.8588, 0]], "relaxed_in": "r²SCAN", "starting_structure": "a calculated one from the Alexandria database"}, "ground_state": {"method": "r²SCAN", "program": "our DFT code", "energy_above_hull_meV_per_atom": 28, "magnetic_order": "none"}, "run_times": {"this_property": ["Our DFT code, r²SCAN single point with Bader charges (20 atoms, 256 k-points): 49 s on 16 vCPUs (Intel Xeon)."]}}